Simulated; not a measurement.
{"formula": "Sc3Zr3RhTe2", "space_group": "P-62m", "property": "Bader charges", "method": {"name": "r²SCAN, with Bader's analysis of the density", "program": "our DFT code", "known_error": "In our tests on over 100 crystals, our DFT code's and VASP's mean charges of an element differed by 0.01 e in the median, and by about 0.3 e at most, in perchlorates, where our DFT code's match a calculation with all the electrons."}, "notes": ["A Bader charge is not an oxidation state: in a salt it's usually smaller, and in an alloy it also counts how the atoms share the space.", "Our own script averages the atoms' charges, and gives any maximum of the density on a bond between two like atoms of a non-metal or metalloid to those atoms.", "Electrons between the atoms, as in an electride, count as an atom's unless the density has a maximum there.", "The values leave out spin–orbit coupling."], "values": {"mean_charges_e": {"Sc": 1.3, "Zr": 0.82, "Rh": -2.79, "Te": -1.78}, "mean_basin_volumes_Å3": {"Sc": 13.4, "Zr": 20.0, "Rh": 29.5, "Te": 34.1}}, "structure": {"cell": {"a": 7.876, "c": 3.687}, "sites": [["Sc", "3f", 0.3998, 0, 0], ["Zr", "3g", 0.7544, 0, 0.5], ["Rh", "1a", 0, 0, 0], ["Te", "2d", "1/3", "2/3", 0.5]], "relaxed_in": "r²SCAN", "starting_structure": "a calculated one from the Open Quantum Materials Database"}, "ground_state": {"method": "r²SCAN", "program": "our DFT code", "energy_above_hull_meV_per_atom": 34, "magnetic_order": "none"}, "run_times": {"this_property": ["Our DFT code, r²SCAN single point with Bader charges (9 atoms, 686 k-points): 48 s on 4 vCPUs (AMD EPYC)."]}}